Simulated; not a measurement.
{"formula": "C26H42N4", "space_group": "P-1", "property": "effective masses", "method": {"name": "r²SCAN+rVV10 without spin–orbit coupling or phonons, as the bare bands' conductivity masses, averaged over each edge's carriers at 300 K", "program": "The DFT code and BoltzTraP2 26.3.1"}, "notes": ["A carrier's mass is the harmonic mean over directions.", "The distance to the next band is the least at one k-point, among the states within 0.1 eV of the edge.", "A density-of-states mass gives the effective density of states at 300 K, and can lie under the conductivity mass where a band isn't parabolic.", "Values are capped at 50 mₑ. A heavier mass is only rough, and the interpolation's noise can make it far too light.", "Coordinates of k are in the reciprocal axes of the conventional cell.", "The remaining notes are on the crystal's structure and ground state.", "In a crystal of molecules, the gap in r²SCAN+rVV10 was typically 35 to 45% narrower than by G₀W₀ in our tests."], "caution": "The crystal's structure or ground state is in some doubt; see the notes after the results.", "values": {"electron_mass_mₑ": 8.2, "electron_masses_by_direction_mₑ": {"at 9° from a": 4.2, "at 4° from b": 8.0, "normal to the ab plane": "over 50"}, "electron_density_of_states_mass_mₑ": 5.6, "effective_density_of_conduction_states_at_300_K_per_cm3": 3.3e+20, "conduction_bottom_at": "zone-boundary point k = (0, 0.5, −0.5)", "distance_to_the_next_conduction_band_eV": 0.22, "hole_mass_mₑ": 17, "hole_masses_by_direction_mₑ": {"at 8° from the normal to the bc plane": 10, "at 4° from b": 14, "at 3° from the normal to the ab plane": "over 50"}, "hole_density_of_states_mass_mₑ": 7.6, "effective_density_of_valence_states_at_300_K_per_cm3": 5.3e+20, "valence_top_at": "zone-boundary point k = (0.5, −0.5, 0)", "distance_to_the_next_valence_band_eV": 0.49}, "structure": {"cell": {"a": 6.652, "b": 6.529, "c": 13.314, "alpha": 95.53, "beta": 97.83, "gamma": 103.08}, "sites": [["C", "2i", 0.0166, 0.5097, 0.197], ["C", "2i", 0.0833, 0.8198, 0.926], ["C", "2i", 0.0729, 0.3744, 0.4301], ["C", "2i", 0.1349, 0.6125, 0.5894], ["C", "2i", 0.1572, 0.6907, 0.843], ["C", "2i", 0.2584, 0.1351, 0.6754], ["C", "2i", 0.2043, 0.4845, 0.5179], ["C", "2i", 0.2791, 0.0444, 0.7768], ["C", "2i", 0.396, 0.0477, 0.6064], ["C", "2i", 0.3521, 0.6223, 0.8897], ["C", "2i", 0.3847, 1.0441, 0.245], ["C", "2i", 0.4647, 0.8667, 0.6557], ["C", "2i", 0.5123, 0.0938, 0.8224], ["H", "2i", 0.0436, 0.6082, 0.136], ["H", "2i", 0.0944, 0.091, 0.6389], ["H", "2i", 0.0243, 0.3964, 0.7402], ["H", "2i", 0.035, 0.7188, 0.9835], ["H", "2i", 0.0505, 0.1229, 0.1059], ["H", "2i", 0.1913, 0.115, 0.8281], ["H", "2i", 0.1622, 0.4676, 0.2249], ["H", "2i", 0.129, 0.276, 0.3756], ["H", "2i", 0.2062, 0.9556, 0.9649], ["H", "2i", 0.3053, 0.308, 0.6902], ["H", "2i", 0.309, 0.9893, 0.5295], ["H", "2i", 0.2376, 0.9524, 0.2626], ["H", "2i", 0.3103, 0.5156, 0.9461], ["H", "2i", 0.3495, 0.1759, 0.2072], ["H", "2i", 0.3629, 0.4653, 0.5332], ["H", "2i", 0.4124, 0.5376, 0.8307], ["H", "2i", 0.5344, 0.1698, 0.599], ["H", "2i", 0.4768, 0.7561, 0.9289], ["H", "2i", 0.4629, 0.2228, 0.396], ["H", "2i", 0.419, 0.7375, 0.1774], ["H", "2i", 0.5347, 0.0645, 0.9019], ["N", "2i", 0.1818, 0.8155, 0.7553], ["N", "2i", 0.2777, 0.7163, 0.6789]], "relaxed_in": "r²SCAN+rVV10", "starting_structure": "a measured one from the Crystallography Open Database"}, "ground_state": {"method": "r²SCAN+rVV10", "program": "dft", "energy_above_hull_meV_per_atom": 138, "magnetic_order": "none"}, "notes_on_the_results": {"notes": ["Electrons, whose edge lies at the zone-boundary point k = (0, 0.5, −0.5): 4.16 mₑ at 9° from a, 8.00 at 4° from b and 630 normal to the ab plane, with a harmonic mean of 8.17. Their density-of-states mass, with all bands and valleys, is 5.61 mₑ. At the edge's own wavevector, the next band lies 0.31 eV higher. Among the states within 0.1 eV of the edge, that vertical distance falls to about 0.22 eV.", "Holes, whose edge lies at the zone-boundary point k = (0.5, −0.5, 0): 10.5 mₑ at 8° from the normal to the bc plane, 14.3 at 4° from b and 110 at 3° from the normal to the ab plane, with a harmonic mean of 17.2. Their density-of-states mass, with all bands and valleys, is 7.65 mₑ. At the edge's own wavevector, the next band lies 0.53 eV lower. Among the states within 0.1 eV of the edge, that vertical distance falls to about 0.49 eV.", "The remaining notes are on the crystal's structure and ground state.", "The crystal's relaxation moved far from the starting structure.", "Its volume ends 7% smaller and its cell's b ends 10% shorter than in the measured structure from which it began. The calculation leaves out thermal and zero-point expansion."], "on_the_method": {"known_error": "We have no test on crystals of molecules or on bands as narrow as its electrons' and holes', whose masses depend strongly on the functional, and whose real carriers often hop as small polarons."}}, "run_times": {"this_property": ["r²SCAN+rVV10 single point with band energies, 4 runs (72 atoms, 18 k-points): from 12 s (bands at 58 k-points) to 65 s (bands at 320 k-points) on 16 vCPUs, summing to 2.2 min.", "BoltzTraP2, band interpolation and Boltzmann transport (72 atoms, 3 bands, 110 irreducible k-points): 3 s on 4 vCPUs (AMD EPYC).", "Together these used 35 vCPU-minutes."]}}